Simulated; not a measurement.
{"material": "amorphous Si₆₂Al₁₅B₁₄Ti₉ oxide", "family": "silicate glasses and oxynitrides", "design": {"base": "Si", "second": "Al", "second_percent": 15, "third": "B", "third_percent": 14, "fourth": "Ti", "fourth_percent": 9, "nitrogen": 0}, "nominal_atomic_percent": {"Al": 5.25, "B": 4.9, "O": 64.97, "Si": 21.72, "Ti": 3.15}, "method": "The learned potential PET-MAD-S 1.6 cooled 6 melts of about 98 atoms (starting temperature 4200 to 4500 K) at 120 K/ps, with its pressure corrected to DFT's, to 45% of their starting temperature, and then to 300 K in a few ps. r²SCAN+rVV10 then relaxed each glass's atoms and volume at 0 K. Springs kept the hot anions from pairing. So fast a quench leaves more disorder than a real glass has, and the composition may really crystallise or unmix. VASP then calculated the cells in r²SCAN+rVV10 at one k-point, without spin. A cell counts as relaxed if no force is over 0.15 eV/Å. A learned potential proposes how the ions follow a strain or a field, and directions in which it slides are pinned. That can leave one cell's modulus a fifth too high. The moduli are Voigt's averages, an upper bound. Neighbours are counted within 1.32 times the cation's usual distance to its three nearest anions, and their means are over the cations. The mean bond length averages each kind of bond's median. The formation energy is from the elements' crystals and molecules, whose runs had their own cutoff and k-meshes, with no correction. The electrons' responses are plain r²SCAN's. The spectrum is of independent electrons on a finer mesh, with the empty bands raised by HSE06's shift. Tauc's line is fitted where α is 30,000 to 100,000 per cm, and no gap is given where it ends well below the cells' lowest transitions. The index is at 633 nm, from ε∞ in a finite field, with that spectrum's dispersion.", "check_against_measurements": {"summary": "Against measurements on dense films and bulk glasses of oxides and oxynitrides, this method's mean error, and its root-mean-square error in a change, were: density 1% low and 5% (45 cases); Young's modulus 18% low and 21% (29 cases); index 1% high and 3% (34 cases); dielectric constant κ 3% low and 37% (76 cases); Tauc gap 13% low and 23% (31 cases, and 1 with no value). Over amorphous materials of all sorts, they were 1% high and 2% for 50 bond lengths, and 1% high and 13% for 53 coordination numbers. No formation energy or thermal conductivity was compared.", "properties": {"density": {"bar": "met", "least_change_taken_as_resolved": "12%"}, "Young's modulus": {"bar": "missed, with an error in a change of 21% (23% among films), against a bar of 11% and 64% for predicting no change", "least_change_taken_as_resolved": "26%"}, "refractive index": {"bar": "missed, with an error in a change of 4.1% among films, against a bar of 3.5% and 19% for predicting no change", "least_change_taken_as_resolved": "7%"}, "dielectric constant κ": {"bar": "missed, with an error in a change of 37% (45% among films), against a bar of 15% and 90% for predicting no change", "least_change_taken_as_resolved": "57%"}, "Tauc gap": {"bar": "missed, with an error in a change of 23%, against a bar of 9% and 39% for predicting no change", "least_change_taken_as_resolved": "26%"}, "mean bond length": {"bar": "missed, with an error in a change of 2.7% among films, against a bar of 2% and 22% for predicting no change", "least_change_taken_as_resolved": "4%"}, "mean coordination number": {"bar": "missed, with an error in a change of 13% (15% among films), against a bar of 10% and 69% for predicting no change", "least_change_taken_as_resolved": "17%"}}}, "density_g_per_cm3": {"mean": 2.315, "standard_error": 0.034, "cells": 6}, "youngs_modulus_gpa": {"mean": 59.931, "standard_error": 3.076, "cells": 6}, "refractive_index": {"mean": 1.532, "standard_error": 0.011, "cells": 4}, "static_dielectric_constant": {"mean": 4.594, "standard_error": 0.155, "cells": 4}, "tauc_gap_ev": {"mean": 4.774, "standard_error": 0.179, "cells": 4}, "mean_coordination": {"mean": 3.932, "standard_error": 0.016, "cells": 6}, "mean_bond_length_angstrom": {"mean": 1.634, "standard_error": 0.002, "cells": 6}, "formation_energy_ev_per_atom": {"mean": -2.946, "standard_error": 0.007, "cells": 6}, "reuss_lower_bound_on_youngs_modulus_gpa": 52.865, "neighbours": {"Al": {"O": {"number": 4.097, "median_distance_angstrom": 1.752}}, "B": {"O": {"number": 3.0, "median_distance_angstrom": 1.372}}, "O": {"Al": {"number": 0.331, "median_distance_angstrom": 1.752}, "B": {"number": 0.227, "median_distance_angstrom": 1.372}, "Si": {"number": 1.339, "median_distance_angstrom": 1.619}, "Ti": {"number": 0.224, "median_distance_angstrom": 1.82}}, "Si": {"O": {"number": 4.016, "median_distance_angstrom": 1.619}}, "Ti": {"O": {"number": 4.526, "median_distance_angstrom": 1.82}}}, "spectrum": {"note": "Near and below the gap it includes the defect states that so fast a quench leaves.", "photon_energy_ev": [3.8, 4.3, 4.8, 5.3, 5.8, 6.3, 6.8, 7.3, 7.8], "epsilon_2": [0.0, 0.001, 0.009, 0.055, 0.239, 0.448, 0.622, 0.66, 0.654]}, "notes_on_the_results": {"remarks": ["HSE06's highest filled and lowest empty levels at Γ, which may be a defect's, lie 5.42, 5.36, 4.57, 4.25 eV apart in the cells. It puts the six levels on each side of the gap 1.35 eV further apart, on average, than r²SCAN does.", "Tauc's line is fitted to the cells' mean r²SCAN spectrum of independent electrons, raised by that much, where α is 30,000 to 100,000 cm⁻¹. α first reaches 10,000 cm⁻¹ at 5.35 eV and 100,000 cm⁻¹ at 6.50 eV.", "The cells' own indices are 1.554, 1.506, 1.543, 1.524, and those cells' mean density is 2.307 g/cm³."]}, "run_times": ["melt and quench on the learned potential PET-MAD-S 1.6 (with VASP's single points, to correct its pressure), 6 runs (97 to 100 atoms): 4,270 to 17,459 s each on 4 vCPUs (AMD EPYC, Intel Xeon).", "r²SCAN+rVV10 relaxation in VASP, 6 runs (97 to 100 atoms): 218 to 526 s each on 16 vCPUs (AMD EPYC, Intel Xeon).", "r²SCAN response to a field in VASP, 4 runs (97 to 100 atoms): 1,482 to 2,168 s each on 16 vCPUs (AMD EPYC).", "r²SCAN response to a field in VASP (again, by damped steps, as the Born charges had missed their sum rule), 4 runs (97 to 100 atoms): 910 to 2,961 s each on 16 vCPUs (AMD EPYC, Intel Xeon).", "r²SCAN+rVV10 force constants in VASP, 4 runs (97 to 100 atoms): 415 to 891 s each on 16 vCPUs (AMD EPYC, Intel Xeon).", "r²SCAN+rVV10 elastic constants in VASP, 6 runs (97 to 100 atoms): 910 to 1,411 s each on 16 vCPUs (AMD EPYC).", "HSE06 levels in VASP, 4 runs (97 to 100 atoms): 163 to 306 s each on 16 vCPUs (AMD EPYC).", "r²SCAN optical spectrum in VASP, 4 runs (97 to 100 atoms): 631 to 953 s each on 16 vCPUs (AMD EPYC)."]}